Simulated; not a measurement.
{"formula": "Cd2GeAs4", "space_group": "Pnma", "property": "band gap under pressure", "method": {"name": "r²SCAN, from cells of slightly less and more volume with the shape and atoms relaxed, at 0 K", "program": "dft", "known_error": "In our tests of r²SCAN on nine mostly stiff crystals without moments, the gap's dE/d ln V was on average 1.0 eV from the measured one and its dE/dP 7 meV per GPa, though a soft crystal's error per GPa can be many times that."}, "caution": "The crystal's structure or ground state is in some doubt; see the notes after the results.", "values": {"gap_slope_with_pressure_meV_per_GPa": 79.2, "gap_slope_with_log_volume_eV": -3.89, "least_direct_gap_slope_with_log_volume_eV": -4.3, "hydrostatic_bulk_modulus_GPa": 49.1}, "structure": {"cell": {"a": 7.292, "b": 7.466, "c": 12.738}, "sites": [["Cd", "8d", 0.0948, 0.021, 0.1298], ["Ge", "4c", 0.4184, 0.25, 0.9184], ["As", "4c", 0.0942, 0.25, 0.9622], ["As", "4c", 0.1103, 0.25, 0.4219], ["As", "8d", 0.0439, 0.5108, 0.6749]], "relaxed_in": "r²SCAN", "starting_structure": "a measured one from the Crystallography Open Database"}, "ground_state": {"method": "r²SCAN", "program": "dft", "energy_above_hull_meV_per_atom": 2, "band_gap_eV": 0.39, "magnetic_order": "none"}, "notes_on_the_results": {"notes": ["With 1% less and more volume (steps of 0.01 in ln V), and the shape and atoms relaxed, the pressure changes by +0.50 and −0.48 GPa, which is a bulk modulus of 49.1 GPa. Each 1% of volume changes a by 0.48%, b by 0.30% and c by 0.22%.", "The r²SCAN gap changes by +39 meV when squeezed and by −39 meV when stretched, so dE/d ln V is −3.89 eV and dE/dP is 79.2 meV per GPa.", "The least direct gap changes by +43 meV when squeezed and by −43 meV when stretched, so its dE/d ln V is −4.30 eV and its dE/dP is 87.5 meV per GPa.", "The remaining notes are on the crystal's structure and ground state.", "In r²SCAN, a gap as narrow as this crystal's is often half the real one, or less."]}, "run_times": {"this_property": ["r²SCAN relaxation in a fixed cell, 8 runs (28 atoms, 75 k-points): from 21 s (1 step) to 60 s (5 steps) on 16 vCPUs (AMD EPYC), summing to 5.0 min.", "r²SCAN single point with band energies, 3 runs (28 atoms, 36 k-points, bands at 35 k-points): 23 to 29 s each on 16 vCPUs (AMD EPYC), summing to 80 s.", "Together these used 1.7 vCPU-hours."]}}